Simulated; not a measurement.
{"formula": "AgInTe2", "space_group": "P-4m2", "property": "lattice thermal conductivity", "of": {"temperature_K": 600}, "method": {"name": "the phonons' Boltzmann equation with three-phonon, four-phonon and isotope scattering, and wave-like tunnelling between branches, on forces from r²SCAN+rVV10", "program": "The DFT code, phono3py 4.13 and FourPhonon 1.3, with our own scripts for the force constants", "known_error": "In our tests near 300 K, some in PBEsol, crystals that were too anharmonic for this method or had imaginary modes came out at 0.3 to 4 times the measured value."}, "notes": ["The crystal is taken as perfectly ordered, and any mixing of its elements on one kind of site, as in a solid solution, would usually lower the conductivity, and greatly if their masses differ widely.", "Wavevectors q are in the reciprocal axes of the conventional cell.", "The values leave out spin–orbit coupling.", "The remaining notes are on the crystal's structure and ground state.", "The ground state's two gaps alone don't show whether spin–orbit coupling has inverted the bands.", "r²SCAN+rVV10 puts Cu's and Ag's filled d levels too high, so such a compound's gap is typically 0.6 to 1.1 eV too narrow, and can close.", "With spin–orbit coupling a gap in r²SCAN+rVV10 is usually too narrow, unless the bands are inverted, so it needn't be nearer the real one than the gap without."], "caution": "Some of these results are doubtful; see the notes after them.", "structure": {"cell": {"a": 4.518, "c": 6.544}, "sites": [["Ag", "1a", 0, 0, 0], ["In", "1c", 0.5, 0.5, 0.5], ["Te", "2g", 0, 0.5, 0.2431]], "relaxed_in": "r²SCAN+rVV10", "starting_structure": "a calculated one from the Alexandria database"}, "values": {"conductivity_W_per_m_K": null}, "ground_state": {"method": "r²SCAN+rVV10", "program": "dft", "energy_above_hull_meV_per_atom": 10, "magnetic_order": "none"}, "notes_on_the_results": {"notes": ["The conductivity isn't settled, since in displacements as large as thermal motion's at 600 K the cubic forces are 33.1% of the harmonic ones, and we trust force constants of the lattice at rest only up to 30%. The fitted force constants give no imaginary phonon.", "Its phonons' widths are on average 10.9% of their frequencies, where we trust this perturbation theory only up to 8%. Without four-phonon scattering, whose calculated rates are unsure once they are so high, the mean width would be 6.4%. The solution itself came to 0.73 W/(m K), as a mean over directions. That and the figures below may be far off, and count as no values. In our tests, crystals that were too anharmonic mostly came out at 0.4 to 0.9 times their measured conductivities, but CuI at 4 times. The force constants were fitted to the forces in 128 randomly displaced supercells, without the long-range forces of Born charges, for which the crystal's gap in r²SCAN+rVV10 is too narrow.", "By direction, the solution came to 0.79 W/(m K) in the plane of a and b, and 0.62 along c.", "The heat capacity is 1.23 MJ/(m³ K). In displacements as large as classical thermal motion's, the cubic forces are 33% of the harmonic ones. The strongest bonds set that figure, which says little of a loosely held atom. Over all the modes, most of which carry little heat, the phonons' widths are on average 10.9% of their frequencies, and would be 6.4% without four-phonon scattering. Four-phonon collisions make 50% of the scattering of those that carry the heat.", "Half of the heat is carried by phonons below 25 cm⁻¹, and nine tenths below 73, in a spectrum that reaches 189. Half is carried by free paths of over 6.1 nm, in modes that hold 1.9% of the heat capacity. Half is carried by phonons that are faster than 1.4 km/s, and half by those that live longer than 4.3 ps. These medians follow whichever modes still carry the heat, so more scattering can raise them.", "By frequency, in steps of 10 cm⁻¹ from zero, the shares of the heat are 17, 25, 14, 15, 10, 4, 3, 4 and 3%, with 5% above 90. By branch, counted from the lowest at each wavevector, the first 6 carry 23, 29, 17, 9, 18 and 2%, and the other 6 together 2%.", "These are the 8 modes with the largest shares of the heat on this mesh of 3,757 wavevectors, each with its number of equivalent wavevectors, its frequency, speed and lifetime, and their joint share: branch 2 at q = (1/17, 0, 0), ×4, 7 cm⁻¹, 1.7 km/s, 98 ps, 3.0%; branch 2 at q = (1/17, 0, 1/13), ×8, 8 cm⁻¹, 1.4 km/s, 86 ps, 2.8%; branch 3 at q = (1/17, 0, 0), ×4, 15 cm⁻¹, 3.2 km/s, 25 ps, 2.7%; branch 1 at q = (1/17, 0, 1/13), ×8, 7 cm⁻¹, 1.2 km/s, 90 ps, 2.3%; branch 1 at q = (1/17, 0, 0), ×4, 5 cm⁻¹, 1.1 km/s, 180 ps, 2.1%; branch 1 at q = (1/17, 1/17, 1/13), ×8, 9 cm⁻¹, 1.4 km/s, 60 ps, 1.9%; branch 1 at q = (0, 0, 1/13), ×2, 7 cm⁻¹, 1.6 km/s, 140 ps, 1.8%; branch 2 at q = (0, 0, 1/13), ×2, 7 cm⁻¹, 1.6 km/s, 140 ps, 1.8%. The modes nearest Γ also stand for the longer waves that the mesh misses, so their shares, and those of the lowest frequencies, depend on the mesh. The four-phonon rates are sampled at random, so the lifetime and share of a mode that is scattered mostly that way can be far off.", "It would be 112% higher without four-phonon scattering, the same with one isotope of each element, and 2% lower by relaxation times, which treat every collision as resisting the flow. The rise without four-phonon scattering is more than those collisions' share suggests, partly since it rests on modes with little other scattering, which are sampled coarsely. Tunnelling between modes gives 14% of it, or 0.10 W/(m K), which is left out of the shares of the heat above. Our own correction for the longest sound waves, which phono3py's mesh samples poorly, gives 8% of the conductivity. In grains of 100 nm, whose walls scatter every phonon, it is 0.60 W/(m K), or 82% as much. Of the heat in those grains, tunnelling aside, half is carried below 33 cm⁻¹ and nine tenths below 80, and the lowest three branches carry 62%. With the bulk crystal's tunnelling, the conductivity within such a grain is 0.66 W/(m K) along a, 0.66 along b and 0.48 along c. Tunnelling isn't calculated again for the mean values without four-phonon scattering, with one isotope of each element and in grains, but is held at 0.10 W/(m K).", "By the fitted force constants, the lowest optical mode at Γ is 26 cm⁻¹, moving the atoms mostly perpendicular to c, with 41% of its kinetic energy on Te, 33% on Ag and 27% on In; and the lowest mode of the waves that double the cell, at M, is 14 cm⁻¹, with 63% of its kinetic energy on Ag and 37% on Te. Under 40 cm⁻¹ the fit can be off by tens of cm⁻¹, and can hide a weak instability.", "At 600 K its phonons are strongly damped. Heat then also shifts their frequencies, which is left out, and can change the value by a third or more.", "A separate calculation of its harmonic spectrum, by frozen waves, found no imaginary mode at its own wavevectors.", "The remaining notes are on the crystal's structure and ground state.", "The crystal lies 10 meV per atom above another structure of this formula, a measured one (COD 1509412) in space group I-42d."]}, "run_times": {"this_property": ["Drawing of randomly displaced supercells: 1 s on 4 vCPUs (AMD EPYC).", "r²SCAN+rVV10 single point, 132 runs: from 8 s (16 atoms, 3×3×3 k-mesh) to 59 s (32 atoms, 48 k-points) on 16 vCPUs (AMD EPYC), summing to 45 min.", "phono3py and FourPhonon, phonon Boltzmann transport with three-phonon scattering and randomly sampled four-phonon processes, after a fit of force constants to given forces (4 atoms, 3,757 three-phonon q-points): 2.1 min on 16 vCPUs (AMD EPYC).", "Together these used 13 vCPU-hours."]}}